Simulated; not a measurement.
{"formula": "AgCrSnSe2S2", "space_group": "Imm2", "property": "electronic permittivity and Born charges", "method": {"name": "HSE06 perturbation theory, with the ions held, on the structure from r²SCAN, in its magnetic order", "program": "dft", "known_error": "In our tests of HSE06 on 15 magnetic insulators, beside four in which it gave no value or didn't finish, the electronic permittivity was typically 6% from the measured one, and no crystal's mean error was much over 10%, except in two compounds of Eu, whose values were 20 and 51% too high."}, "notes": ["The indices and the reflectance, at normal incidence, hold well below the gap and above the vibrations, and the polarisability is by Clausius and Mossotti's relation. A single permittivity is a mean over directions, and the single index and the reflectance follow from the mean electronic permittivity. The principal indices are listed lowest first, and the birefringence is their spread.", "Tensors have x along a and y in the plane of a and b, and a Born tensor is that of the atom at its site's listed position, with a row for each direction of the field. An element's sites are numbered in the structure's order.", "The structure's stability wasn't tested in HSE06.", "The values leave out spin–orbit coupling.", "The remaining notes are on the crystal's structure and ground state.", "r²SCAN can choose the wrong magnetic order, or give one to a crystal that really has none."], "caution": "Some of these results are doubtful; see the notes after them.", "structure": {"cell": {"a": 7.512, "b": 7.753, "c": 10.698}, "sites": [["Ag", "2a", 0, 0, 0], ["Ag", "2b", 0, 0.5, 0.2834], ["Cr", "4c", 0.2411, 0, 0.3981], ["Sn", "4d", 0, 0.2444, 0.6402], ["Se", "4c", 0.2554, 0, 0.1595], ["Se", "4d", 0, 0.2854, 0.8897], ["S", "4c", 0.2367, 0, 0.6271], ["S", "4d", 0, 0.2139, 0.4013]], "relaxed_in": "r²SCAN", "starting_structure": "a calculated one from the Materials Project"}, "values": {"electronic_permittivity": 8.63, "refractive_index": 2.94, "principal_refractive_indices": [2.907, 2.942, 2.965], "birefringence": 0.058, "reflectance_below_the_gap": 0.242, "electronic_polarisability_Å3_per_formula_unit": 26.7, "electronic_permittivity_tensor": [[8.66, 0, 0], [0, 8.45, 0], [0, 0, 8.79]], "born_charges_e": [{"site": "Ag1", "mean": 0.88, "tensor": [[0.77, 0, 0], [0, 0.93, 0], [0, 0, 0.94]]}, {"site": "Ag2", "mean": 1.17, "tensor": [[1.06, 0, 0], [0, 1.27, 0], [0, 0, 1.17]]}, {"site": "Cr", "mean": 1.96, "tensor": [[2.9, 0, -0.79], [0, 1.1, 0], [-0.89, 0, 1.87]]}, {"site": "Sn", "mean": 4.08, "tensor": [[3.18, 0, 0], [0, 5.17, 1.68], [0, 1.67, 3.88]]}, {"site": "Se1", "mean": -1.76, "tensor": [[-1.47, 0, 0.34], [0, -1.97, 0], [0.14, 0, -1.84]]}, {"site": "Se2", "mean": -1.38, "tensor": [[-1.69, 0, 0], [0, -1.27, -0.24], [0, -0.6, -1.18]]}, {"site": "S1", "mean": -2.09, "tensor": [[-1.72, 0, 0.22], [0, -2.3, 0], [0.2, 0, -2.25]]}, {"site": "S2", "mean": -1.82, "tensor": [[-2.11, 0, 0], [0, -1.83, -0.33], [0, -0.48, -1.54]]}]}, "ground_state": {"method": "r²SCAN", "program": "dft", "energy_above_hull_meV_per_atom": 12, "magnetic_order": "antiferromagnetic"}, "notes_on_the_results": {"notes": ["Those differ slightly, which adds to the error of any difference between the runs, and can by itself fail a check.", "The field's first k-mesh was too coarse, so HSE06's response is from a finer one.", "Where the gap without exact exchange is narrow or closed, as it is here, HSE06's electronic permittivity can be far off.", "The remaining notes are on the crystal's structure and ground state.", "Without a U, the gap in r²SCAN of a compound with moments on an open d shell can be several times too narrow."]}, "run_times": {"this_property": ["HSE06 single point (28 atoms, 18 k-points, spin-polarised): 2.2 min on 16 vCPUs (AMD EPYC).", "HSE06 DFPT permittivity and Born charges with their ground state (28 atoms, 18 k-points, spin-polarised): 3.4 h on 32 vCPUs (Intel Xeon).", "PBEsol+U single point, 6 runs (28 atoms, 3×3×3 k-mesh, spin-polarised): 31 to 67 s each on 4 vCPUs (AMD EPYC), summing to 5.0 min.", "PBEsol+U single point (28 atoms, 72 k-points, spin-polarised): 24 s on 16 vCPUs (AMD EPYC).", "PBEsol+U search for the lowest filling of the orbitals (28 atoms, 4 k-points, spin-polarised, light settings): 19 s on 4 vCPUs (AMD EPYC).", "PBEsol+U single point with band energies, 2 runs (28 atoms, 72 k-points, spin-polarised): 34 s (bands at 4 k-points) and 1.9 min (bands at 72 k-points) on 16 vCPUs (AMD EPYC).", "HSE06 DFPT permittivity and Born charges with their ground state (28 atoms, 64 k-points, further k-points of its own for the field's response, spin-polarised): 5.1 h on 32 vCPUs (Intel Xeon).", "Together these used 274 vCPU-hours."]}}